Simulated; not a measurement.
{"formula": "CoCO3", "space_group": "Pnma", "property": "Bader charges", "method": {"name": "r²SCAN+U (U = 2.3 eV on Co), with Bader's analysis of the density", "program": "our DFT code", "known_error": "In our tests on over 100 crystals, our DFT code's and VASP's mean charges of an element differed by 0.01 e in the median, and by about 0.3 e at most, in perchlorates, where our DFT code's match a calculation with all the electrons."}, "notes": ["A Bader charge is not an oxidation state: in a salt it's usually smaller, and in an alloy it also counts how the atoms share the space.", "Our own script averages the atoms' charges, and gives any maximum of the density on a bond between two like atoms of a non-metal or metalloid to those atoms.", "The remaining notes are on the crystal's structure and ground state.", "In our tests on oxides, the gap in r²SCAN with a U missed measured ones by 0.5 eV on average, and was about as often too wide as too narrow.", "r²SCAN+U can choose the wrong magnetic order, or give one to a crystal that really has none."], "values": {"mean_charges_e": {"Co": 1.49, "C": 2.39, "O": -1.29}, "mean_basin_volumes_Å3": {"Co": 9.3, "C": 2.8, "O": 12.1}}, "structure": {"cell": {"a": 5.885, "b": 7.594, "c": 4.33}, "sites": [["Co", "4a", 0, 0, 0], ["C", "4c", 0.1312, 0.25, 0.4991], ["O", "4c", 0.0426, 0.25, 0.2304], ["O", "8d", 0.1806, 0.1033, 0.6333]], "relaxed_in": "r²SCAN+U (U = 2.3 eV on Co)", "starting_structure": "a calculated one from the Open Quantum Materials Database"}, "ground_state": {"method": "r²SCAN+U", "program": "our DFT code", "energy_above_hull_meV_per_atom": 34, "magnetic_order": "antiferromagnetic"}, "notes_on_the_results": {"notes": ["The remaining notes are on the crystal's structure and ground state.", "The crystal lies 34 meV per atom above another structure of this formula, a measured one (COD 9007713) in space group R-3c."]}, "run_times": {"this_property": ["Our DFT code, r²SCAN+U single point with Bader charges (20 atoms, 200 k-points, spin-polarised): 43 s on 16 vCPUs (AMD EPYC)."]}}